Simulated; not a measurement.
{"step": "CH3N(CH2)CH2* → CH3N(CH)CH2* + H*", "face": "Mo(110)", "about": "Part of a network of reactions for the thermal atomic layer deposition of Mo on itself. The slab was cut from the crystal at rev-vdW-DF2's lattice (a = 3.149 Å), and is 6.7 Å thick, with its lowest 50% of atoms held. In rev-vdW-DF2's tests of this slab with Cl, CO and an adatom, a finer k-mesh than the energies' moved an energy of adsorption by up to 0.03 eV (1.5%), a wider cell (where the site was the same) by 0.02 eV (0.8%), and more held layers by 0.02 eV (0.9%), where the percentages are of those energies' mean size. ", "method": "Plane-wave PAW DFT in our DFT code. rev-vdW-DF2 made the structures and vibrations, from starts that learned potentials proposed, and r²SCAN+rVV10, optB88-vdW and RPBE are single points on those structures. optB88-vdW is close kin to rev-vdW-DF2, so their agreement shows little, and RPBE has no dispersion, so it binds large fragments too weakly. A star marks what is adsorbed. Each fragment is alone in its cell on a clean face, where a film that grows is crowded and rough. Energies are electronic, with no zero-point energy unless they say so. The slab is Mo64, with its lowest 32 atoms held, in a cell of 1.12 nm² by 25 Å, with a dipole correction. Its k-mesh is 2×2 shifted for structures and 3×3 for energies, which are extrapolated from a Gaussian smearing of 0.2 eV. Each energy had a search for lower electronic states. rev-vdW-DF2's also tested for a magnet, and the other methods have spin only where it found one. Wavenumbers are with the slab held still, so by the reduced mass the stretch of a bond to one of its atoms is too low, by up to about half where that atom is much the lighter. Reactants and products are each at their lowest found, and apart, from runs that aren't among those timed here. Atoms count as bonded within 1.22 times the sum of their covalent radii plus 0.1 Å, and hollows of different stacking aren't told apart.", "search": "The learned potential PET-MAD began 18 scans and 40 guesses with the bonds half made, and refined the lowest, which it also tried at 24 other places. Another learned potential climbed from 32 copies of the lowest tops. DFT tried 3 of the lowest paths, and a lower one may exist. Moves between sites and conformers are taken to be faster than the step. One calculator jumped between all these structures, which is the likely cause of any warning on its trajectory's energy.", "known_errors": ["Against 15 barriers of small molecules on Ru, Rh, Ir and NiAl, derived from measurements (three are those of functionals that match molecular beams, one of them RPBE), the mean absolute error was 0.41 eV (46% of the mean size) in rev-vdW-DF2, 0.50 (55%) in r²SCAN+rVV10, 0.35 (39%) in optB88-vdW and 0.16 (18%) in RPBE. On average rev-vdW-DF2 put the 7 from the gas 0.56 eV (77%) too low, the 5 splittings on the surface 0.29 eV (31%) too low and the 3 recombinations 0.28 eV (22%) too high. In rev-vdW-DF2, 29 differences between them of over 0.2 eV (0.87 on average) were 58% off, and 86% had the right sign. So rev-vdW-DF2 missed our pass mark (0.2 eV and 25%, with differences under 50% off and 85% right in sign). RPBE met it. Trends between faces are barely tested. No measured case had a halogen, a precursor or a large ligand, or was on Mo or a silicide.", "A random 162 steps were searched again on PET-MAD alone, about three times as hard and from another seed. In rev-vdW-DF2 its top was over 0.1 eV lower (about 14% of a typical barrier) in 24, and that much higher in 11. Only 10 of the lower ones were converged saddles that lead to the products, and those were at most 0.5 eV lower.", "As a test of the program alone, VASP made r²SCAN+rVV10 single points on the same structures for 1099 steps of smaller fragments without spin. Its barriers differed from our DFT code's by a mean 0.004 eV (0.6% of their mean size), and by at most 0.03."], "outcome": "The top is a saddle that was converged on DFT's forces, with a negative curvature along its mode. DFT relaxations from its two sides gave the structures before and after it. Those could stop at 0.05 eV/Å, so either may be a shelf and no true minimum.", "top_above_the_reactants_eV": {"rev-vdW-DF2": 0.61, "r²SCAN+rVV10": 0.66, "optB88-vdW": 0.64, "RPBE": 0.64, "range": "0.05 eV, 8% of their mean size (0.05 eV without RPBE)"}, "reaction_energy_eV": {"rev-vdW-DF2": -0.39, "r²SCAN+rVV10": -0.43, "optB88-vdW": -0.37, "RPBE": -0.35, "range": "0.08 eV, 21% of their mean size (0.06 eV without RPBE)", "signs": "agree"}, "rates": {"about": "By transition-state theory, at kT/h over the highest in free energy of the top and the two sides, with no tunnelling, diffusion or count of equivalent paths. Where two fragments meet, a constant is per site, and is to be multiplied by both coverages. The adsorbate's atoms vibrate harmonically on a rigid slab, with imaginary modes and those under 50 cm⁻¹ raised to that, which understates the entropy of what is loosely bound.", "°C": [200, 300, 400], "forward": {"rev-vdW-DF2_zero_point_change_to_the_top_eV": -0.14, "rev-vdW-DF2_prefactor_over_the_top_at_300_°C_per_s": "7.5e+12", "log10_rate_constant_per_s": {"rev-vdW-DF2": [7.8, 8.8, 9.4], "r²SCAN+rVV10": [7.3, 8.3, 9.1], "optB88-vdW": [7.5, 8.5, 9.2], "RPBE": [7.5, 8.5, 9.2], "range": [0.5, 0.5, 0.3], "range_without_RPBE": [0.5, 0.5, 0.3]}}, "backward": {"rev-vdW-DF2_zero_point_change_to_the_top_eV": -0.01, "rev-vdW-DF2_prefactor_over_the_top_at_300_°C_per_s": "1.1e+13", "log10_rate_constant_per_s": {"rev-vdW-DF2": [2.5, 4.4, 5.7], "r²SCAN+rVV10": [1.6, 3.6, 5.1], "optB88-vdW": [2.4, 4.3, 5.6], "RPBE": [2.6, 4.4, 5.8], "range": [1.0, 0.8, 0.7], "range_without_RPBE": [0.9, 0.8, 0.6]}}}, "in_rev-vdW-DF2": {"apart": {"CH3N(CH2)CH2*": "C to 3 Mo; N to 1 Mo; C to 2 Mo", "CH3N(CH)CH2*": "C to 2 Mo; N to 1 Mo; C to 3 Mo", "H*": "H to 3 Mo"}, "along_the_path": {"before": {"eV_against_the_top_on_the_structures_mesh": -0.6, "parting_C5–H6_Å": 1.13, "bonded": "C to 3 Mo; N to 1 Mo; C to 2 Mo"}, "top": {"eV_against_the_top_on_the_structures_mesh": 0.0, "parting_C5–H6_Å": 1.56, "bonded": "C to 2 Mo (×2); N to 1 Mo; H to 1 Mo"}, "after": {"eV_against_the_top_on_the_structures_mesh": -0.9, "parting_C5–H6_Å": 2.89, "bonded": "C to 3 Mo (×2); N to 1 Mo; H to 3 Mo"}}, "at_the_top": {"bonds_to_the_slab_Å": {"C1–Mo(s)": [2.35, 2.35], "N4–Mo(s)": [2.21], "C5–Mo(s)": [2.16, 2.25], "H6–Mo(s)": [1.81]}, "own_bonds_Å": {"C1–N4": 1.48, "N4–C5": 1.44, "N4–C8": 1.47}, "bader_charge_e": -0.97, "bader_charges_e": {"C1": -0.13, "N4": -1.04, "C5": -0.14, "C8": 0.31}, "work_function_eV": {"clean": 4.84, "with_it": 4.01}, "d_band_centre_of_the_bonded_atoms_when_clean_eV": -0.21, "largest_move_of_a_slab_atom_Å": 0.12, "wavenumbers_cm-1": "1055i 107 131 215 223 240 296 330 360 465 525 592 654 742 786 953 1058 1075 1086 1130 1216 1244 1317 1395 1431 1435 1646 2734 2834 2919 2968 3005 3036", "structure_Å": "C1 0.00 0.00 1.88; H2 0.76 0.47 2.53; H3 -0.97 0.45 2.22; N4 -0.10 -1.45 2.12; C5 1.02 -2.27 1.74; H6 2.08 -1.13 1.64; H7 1.21 -3.07 2.47; C8 -0.86 -1.86 3.31; H9 -1.00 -2.95 3.29; H10 -0.33 -1.56 4.23; H11 -1.85 -1.38 3.28; Mo(s) -1.30 0.62 0.02; Mo(s) 1.41 0.54 0.08; Mo(s) -0.44 -2.08 0.03; Mo(s) 2.40 -2.03 0.10"}}, "run_times": ["a search for a fragment's poses with the learned potential PET-MAD (75 atoms): 311 s on 16 vCPUs (AMD EPYC).", "a search for a step's saddles with the learned potential PET-MAD (75 atoms): 602 s on 16 vCPUs (AMD EPYC).", "rev-vdW-DF2 search for a saddle and its ends in our DFT code, with the learned potential PET-MAD choosing the steps, 2 runs (75 atoms): 368 to 579 s each on 16 vCPUs (AMD EPYC).", "rev-vdW-DF2 relaxation of a slab in our DFT code (64 atoms): 29 s on 16 vCPUs (AMD EPYC).", "rev-vdW-DF2 single point on a slab in our DFT code, with a search for lower electronic states, 3 runs (64 to 75 atoms): 20 to 350 s each on 16 vCPUs (AMD EPYC).", "r²SCAN+rVV10 single point on a slab in our DFT code, with a search for lower electronic states, 2 runs (64 to 75 atoms): 166 to 726 s each on 16 vCPUs (AMD EPYC, Intel Xeon).", "optB88-vdW single point on a slab in our DFT code, with a search for lower electronic states, 2 runs (64 to 75 atoms): 41 to 68 s each on 16 vCPUs (AMD EPYC).", "RPBE single point on a slab in our DFT code, with a search for lower electronic states, 2 runs (64 to 75 atoms): 45 to 120 s each on 16 vCPUs (AMD EPYC).", "searches for saddles and their ends with a learned potential, and not DFT (75 atoms): 13 s on one shared H100.", "rev-vdW-DF2 force constants of an adsorbate by finite differences in our DFT code, 2 runs (75 atoms): 541 to 1,353 s each on 16 vCPUs (AMD EPYC, Intel Xeon)."]}